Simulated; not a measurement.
{"formula": "Sr2InMoO6", "space_group": "I4/mmm", "property": "Bader charges", "method": {"name": "r²SCAN+U (U = 2.7 eV on Mo), with Bader's analysis of the density", "program": "our DFT code", "known_error": "In our tests on over 100 crystals, our DFT code's and VASP's mean charges of an element differed by 0.01 e in the median, and by about 0.3 e at most, in perchlorates, where our DFT code's match a calculation with all the electrons."}, "notes": ["Sites are numbered by element in the order of the structure's list, and are given only where an element's atoms differ by 0.05 e or more.", "A Bader charge is not an oxidation state: in a salt it's usually smaller, and in an alloy it also counts how the atoms share the space.", "Our own script averages the atoms' charges, and gives any maximum of the density on a bond between two like atoms of a non-metal or metalloid to those atoms.", "The remaining notes are on the crystal's structure and ground state.", "The gap in r²SCAN+U may be too narrow, but a U on Mo or W can also open a gap in a crystal that is really a metal.", "r²SCAN+U can choose the wrong magnetic order, or give one to a crystal that really has none.", "A U can give moments to a compound with one d electron that really has none, as it does the metal SrVO₃, and VO₂, whose ions really pair."], "structure": {"cell": {"a": 5.798, "c": 8.01}, "sites": [["Sr", "4d", 0, 0.5, 0.25], ["In", "2a", 0, 0, 0], ["Mo", "2b", 0, 0, 0.5], ["O", "4e", 0, 0, 0.2642], ["O", "8h", 0.2572, 0.2572, 0]], "relaxed_in": "r²SCAN+U (U = 2.7 eV on Mo)", "starting_structure": "a calculated one from the Alexandria database"}, "values": {"mean_charges_e": {"Sr": 1.65, "In": 2.01, "Mo": 2.68, "O": -1.33}, "charges_of_unlike_sites_e": {"O1": -1.29, "O2": -1.35}, "mean_basin_volumes_Å3": {"Sr": 17.0, "In": 10.5, "Mo": 8.9, "O": 13.5}}, "ground_state": {"method": "r²SCAN+U", "program": "our DFT code", "energy_above_hull_meV_per_atom": 48, "magnetic_order": "antiferromagnetic"}, "run_times": {"this_property": ["Our DFT code, r²SCAN+U single point with Bader charges (20 atoms, 192 k-points, spin-polarised): 18 s on 16 vCPUs (AMD EPYC)."]}}